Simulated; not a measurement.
{"formula": "CaTiN2", "space_group": "Pna2_1", "property": "elastic stiffness", "method": {"name": "r²SCAN, from the stresses under strains of about 1% with the atoms relaxed, at 0 K", "program": "dft", "known_error": "In our tests of r²SCAN on semiconductors and insulators without moments, the bulk modulus was typically 6% from the measured one (167 crystals), and the shear modulus 4%, mostly too high (57)."}, "notes": ["The constants are the independent ones, in Voigt's notation, with x along a and y in the plane of a and b.", "The first three moduli are a polycrystal's, as Hill's means of Reuss's and Voigt's bounds, and they give the sound speeds and the Debye temperature. The hydrostatic bulk modulus is a single crystal's, in the limit of zero pressure. The minimum conductivity is Cahill's estimate of what vibrations alone would carry in the same solid fully disordered, at high temperature, and isn't the crystal's.", "An elastically stable crystal can still have unstable vibrations.", "The remaining notes are on the crystal's structure and ground state.", "The gap in r²SCAN is typically 20 to 30% too narrow, by our tests."], "values": {"bulk_modulus_GPa": 117, "shear_modulus_GPa": 44.9, "young_modulus_GPa": 119, "poisson_ratio": 0.33, "elastically_stable": true, "elastic_constants_GPa": {"C11": 168, "C12": 130, "C13": 82.0, "C22": 195, "C23": 102, "C33": 124, "C44": 74.2, "C55": 61.2, "C66": 53.0}, "density_g_per_cm3": 3.28, "hydrostatic_bulk_modulus_GPa": 110, "bulk_modulus_bounds_GPa": [110, 124], "shear_modulus_bounds_GPa": [40.6, 49.2], "universal_anisotropy_index": 1.2, "bulk_over_shear_modulus": 2.6, "young_moduli_along_x_y_z_GPa": [78.5, 77.0, 68.6], "linear_compressibilities_along_x_y_z_per_TPa": [3.04, -0.08, 6.1], "longitudinal_sound_speed_km_per_s": 7.34, "transverse_sound_speed_km_per_s": 3.7, "mean_sound_speed_km_per_s": 4.15, "debye_temperature_K": 504, "minimum_lattice_thermal_conductivity_W_per_m_K": 1.4}, "structure": {"cell": {"a": 6.025, "b": 7.364, "c": 5.288}, "sites": [["Ca", "4a", 0.0871, 0.1206, 0], ["Ti", "4a", 0.0663, 0.6264, 0.0251], ["N", "4a", 0.0449, 0.5929, 0.3797], ["N", "4a", 0.1171, 0.1604, 0.4622]], "relaxed_in": "r²SCAN", "starting_structure": "a calculated one from the Alexandria database"}, "ground_state": {"method": "r²SCAN", "program": "dft", "energy_above_hull_meV_per_atom": 14, "magnetic_order": "none"}, "notes_on_the_results": {"notes": ["The remaining notes are on the crystal's structure and ground state.", "The crystal lies 14 meV per atom above another structure of this formula, a measured one (COD 4002732) in space group Pmmn."]}, "run_times": {"this_property": ["r²SCAN relaxation in a fixed cell for the elastic constants, 7 runs (16 atoms, 72 k-points): from 8 s to 21 s (both of those: 4 steps) on 16 vCPUs, summing to 96 s."]}}